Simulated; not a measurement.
{"formula": "RbNaGe2As2", "space_group": "P3m1", "property": "orbital make-up of the electronic states", "method": {"name": "r²SCAN+rVV10, with Löwdin's projections of the states", "program": "our DFT code", "known_error": "In our tests on 61 crystals, our DFT code and VASP agreed within 0.05 eV on a centre and 1 point on a share nine times in ten, but another choice of orbitals often changes a share by 10 to 60% of itself, and typically moves a centre by 0.1 eV, or by 0.3 for an early metal's d and 0.7 for a metal's p."}, "notes": ["Our DFT code projects the states on free atoms' orbitals, made orthogonal by Löwdin's method, and our own script averages over energy, so counts and shares are approximate.", "A shell's centre is the mean energy of the middle 80% of its filled states, over all its element's atoms, and its marks are the means around their 10% and 90% points. Its count includes its share of the bonds, so a formally empty shell has one too.", "Energies are from the valence-band top, and states are counted down to −17 eV. A shell may have gaps between its marks, so its centre is a mean and needn't be a level. Weight in a distant band can pull a mark far out, and the centre too.", "The shares of the highest filled and the lowest empty state are means over any states that are degenerate with them. Those within 0.3 eV can differ, since a flatter band nearby can outweigh that state.", "The rest of the states lies in shells that aren't named, such as most elements' outer s, or in no orbital, as between the atoms. Most metals' empty p shells aren't projected on, so their neighbours' counts and shares take in part of that weight.", "These states are calculated without spin–orbit coupling, which would split Rb 4p."], "caution": "The crystal's structure or ground state is in some doubt; see the notes after the results.", "values": {"filled_shells": {"Rb 4p": {"electrons_per_atom": 6.0, "centre_eV": -12.81, "lower_mark_eV": -13.3, "upper_mark_eV": -12.4}, "Ge 4s": {"electrons_per_atom": 1.6, "centre_eV": -8.11, "lower_mark_eV": -12.4, "upper_mark_eV": -2.9}, "Ge 4p": {"electrons_per_atom": 2.6, "centre_eV": -3.27, "lower_mark_eV": null, "upper_mark_eV": -1.2}, "As 4s": {"electrons_per_atom": 1.6, "centre_eV": -10.97, "lower_mark_eV": -13.1, "upper_mark_eV": -6.1}, "As 4p": {"electrons_per_atom": 3.7, "centre_eV": -3.2, "lower_mark_eV": -7.5, "upper_mark_eV": -1.2}}, "shares_within_0.3_eV_of_the_valence_band_top_percent": {"As 4p": 48, "Ge 4p": 30, "Ge 4s": 9, "As 4s": 2, "the rest": 11}, "shares_within_0.3_eV_of_the_conduction_band_bottom_percent": {"Ge 4p": 36, "As 4p": 20, "As 4s": 10, "Ge 4s": 9, "the rest": 25}, "shares_of_the_highest_filled_state_percent": {"As 4p": 54, "Ge 4p": 26, "Ge 4s": 13, "the rest": 7}, "shares_of_the_lowest_empty_state_percent": {"Ge 4p": 35, "As 4p": 17, "Ge 4s": 11, "As 4s": 10, "the rest": 27}}, "structure": {"cell": {"a": 3.842, "c": 12.075}, "sites": [["Rb", "1a", 0, 0, 0], ["Na", "1b", "1/3", "2/3", 0.4987], ["Ge", "1c", "2/3", "1/3", 0.3148], ["Ge", "1c", "2/3", "1/3", 0.7727], ["As", "1a", 0, 0, 0.6724], ["As", "1b", "1/3", "2/3", 0.2147]], "relaxed_in": "r²SCAN+rVV10", "starting_structure": "a calculated one from the Open Quantum Materials Database"}, "ground_state": {"method": "r²SCAN+rVV10", "program": "our DFT code", "energy_above_hull_meV_per_atom": 49, "magnetic_order": "none"}, "notes_on_the_results": {"notes": ["Part of Ge 4p lies far down, among the s bands, which pull its lower mark down to −9.8 eV, so that isn't given as a value.", "The highest energy at which Rb 4p holds most of the states is −12.42 eV, with no empty range between that and the next filled states.", "The remaining notes are on the crystal's structure and ground state.", "At its size, the gap in r²SCAN+rVV10 is typically 20 to 40% too narrow, by our tests, and can be under half the real one."]}, "run_times": {"this_property": ["Our DFT code, r²SCAN+rVV10 single point with density of states (6 atoms, 243 k-points, 1,445-point k-mesh for the density of states): 15 s on 16 vCPUs (Intel Xeon)."]}}